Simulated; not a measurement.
{"formula": "DyRu2P2", "space_group": "I4/mmm", "property": "Mössbauer parameters", "of": {"nucleus": "99Ru"}, "method": {"name": "r²SCAN", "program": "our DFT code", "known_error": "In our tests its isomer shifts missed 11 measured ones by 0.06 mm/s on average, of a range of 1.9."}, "notes": ["The parameters are for atoms at rest. Velocities are for the γ ray of 89.4 keV. The coupling is eQVzz, for the excited level's tabulated quadrupole moment Q of +231 mb (Stone, IAEA, INDC(NDS)-0833, 2021).", "The isomer shift is against Ru metal, from the density at the nucleus by a straight line that is fitted to the measured shifts of 11 sites. Four of those are complex ions, which we calculated in salts of our own choice. We haven't compared this nucleus's calculated couplings with measured ones. Any hyperfine field from the 4f moments of Dy is left out.", "The remaining notes are on the crystal's structure and ground state.", "Dy is calculated as trivalent, with its 4f electrons held in the core, so their moment and levels are left out. Its PAW file is pslibrary's, regenerated with an added f projector that was set by agreement with VASP."], "values": {"sites": {"Ru": {"isomer_shift_mm_per_s": -0.44, "quadrupole_coupling_mm_per_s": 0.03, "Vzz_1e21_V_per_m2": 0.33, "asymmetry": 0, "Vzz_axis": "along c"}}}, "structure": {"cell": {"a": 4.029, "c": 9.526}, "sites": [["Dy", "2a", 0, 0, 0], ["Ru", "4d", 0, 0.5, 0.25], ["P", "4e", 0, 0, 0.3746]], "relaxed_in": "r²SCAN", "starting_structure": "a calculated one from the Materials Project"}, "ground_state": {"method": "r²SCAN", "program": "our DFT code", "energy_above_hull_meV_per_atom": 0, "magnetic_order_without_4f_moments": "none"}, "notes_on_the_results": {"notes": ["By Löwdin's projections, Ru's d orbitals hold 7.54 electrons, and dxy + dx²−y² − (dxz + dyz)/2 − dz² is −0.16, with z along the axis of Vzz. These counts move charge from anions to cations, so they compare only between sites with like neighbours, and to about 0.03 electron. A positive imbalance makes Vzz more positive, but uneven p orbitals, which aren't counted, often outweigh it."]}, "run_times": {"this_property": ["Our DFT code, r²SCAN single point with electric field gradients, 2 runs (5 atoms): 13 s (3,087 k-points) and 18 s (4,800 k-points) on 4 vCPUs (AMD EPYC).", "Our DFT code, r²SCAN single point (5 atoms, 1,152 k-points): 9 s on 4 vCPUs (AMD EPYC).", "Together these used 2.7 vCPU-minutes."]}}